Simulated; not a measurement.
{"formula": "Bi4V2O11", "space_group": "P1", "property": "effective masses", "method": {"name": "r²SCAN+rVV10 without spin–orbit coupling or phonons, as the bare bands' conductivity masses, averaged over each edge's carriers at 300 K", "program": "The DFT code and BoltzTraP2 26.3.1"}, "notes": ["A carrier's mass is the harmonic mean over directions.", "The distance to the next band is the least at one k-point, among the states within 0.1 eV of the edge.", "Spin–orbit coupling on its heavy atoms can change the masses markedly.", "Coordinates of k are in the reciprocal axes of the conventional cell.", "The remaining notes are on the crystal's structure and ground state.", "Without spin–orbit coupling, a wide gap in r²SCAN+rVV10 of an oxide of Bi is typically within about 10% of the measured edge of absorption.", "With spin–orbit coupling a gap in r²SCAN+rVV10 is usually too narrow, so it needn't be nearer the real one than the gap without."], "caution": "Some of these results are doubtful; see the notes after them.", "structure": {"cell": {"a": 5.659, "b": 6.787, "c": 8.321, "alpha": 76.63, "beta": 75.5, "gamma": 70.26}, "sites": [["Bi", "1a", 0, 0, 0], ["Bi", "1a", 0.0741, 0.427, 0.6459], ["Bi", "1a", 0.5796, 0.6027, 0.3316], ["Bi", "1a", 0.9051, 1.0035, 0.5284], ["V", "1a", 0.4448, 0.145, 0.2817], ["V", "1a", 0.5812, 0.8212, 0.8935], ["O", "1a", 0.2194, 0.7032, 0.5038], ["O", "1a", 0.1744, 0.0972, 0.2695], ["O", "1a", 0.3436, 0.7154, 1.0073], ["O", "1a", 0.4022, 0.2945, 0.4386], ["O", "1a", 0.4412, 0.0792, 0.8541], ["O", "1a", 0.5897, 0.2585, 0.1034], ["O", "1a", 0.7405, 0.7337, 0.7027], ["O", "1a", 0.6668, 0.9008, 0.3368], ["O", "1a", 0.8039, 0.7672, 0.0218], ["O", "1a", 0.8366, 0.4193, 0.4925], ["O", "1a", 1.0222, 0.0617, 0.7351]], "relaxed_in": "r²SCAN+rVV10", "starting_structure": "a calculated one from the Alexandria database"}, "values": {"electron_mass_mₑ": 5.4, "electron_masses_by_direction_mₑ": {"at 18° from a": 3.5, "at 17° from the normal to the ac plane": 7.0, "at 17° from c": 7.7}, "electron_density_of_states_mass_mₑ": 8.7, "effective_density_of_conduction_states_at_300_K_per_cm3": 6.5e+20, "conduction_bottom_at": "near k = (−0.01, 0.31, 0.4)", "distance_to_the_next_conduction_band_eV": 0.03, "hole_mass_mₑ": 5.1, "hole_masses_by_direction_mₑ": {"at 3° from b": 2.6, "at 7° from the normal to the bc plane": 5.8, "at 5° from the normal to the ab plane": 22}, "hole_density_of_states_mass_mₑ": 4.9, "effective_density_of_valence_states_at_300_K_per_cm3": 2.7e+20, "valence_top_at": "Γ", "distance_to_the_next_valence_band_eV": 0.19}, "ground_state": {"method": "r²SCAN+rVV10", "program": "dft", "energy_above_hull_meV_per_atom": 100, "magnetic_order": "none"}, "notes_on_the_results": {"notes": ["HSE06 puts the conduction bottom at zone-boundary point k = (0.5, 0.5, 0.5), so the electrons' masses may differ from these.", "The remaining notes are on the crystal's structure and ground state.", "The crystal's relaxation moved far from the starting structure.", "The crystal's strongest bonds, judged by their lengths, formed layers before its relaxation, and now form a three-dimensional network.", "By learned potentials' estimate, a mixture with Bi₃VO₇ (from OQMD, space group P-1), which is large and not calculated here, lies about 7 meV per atom below the lowest calculated mixture of competing phases. That is too little for an estimate to count, so the energy above the hull may be too low. The estimate rests on a structure that a learned potential relaxed, and DFT didn't.", "Another structure of this formula, one from the Materials Project in space group P2_1/c, lies 100 meV per atom below the crystal."], "on_the_method": {"known_error": "We have no test on bands as narrow as its electrons' and holes', whose masses depend strongly on the functional, and whose real carriers often hop as small polarons."}}, "run_times": {"this_property": ["r²SCAN+rVV10 single point with band energies, 5 runs (17 atoms, 32 k-points): from 11 s (bands at 98 k-points) to 37 s (bands at 320 k-points) on 16 vCPUs (AMD EPYC), summing to 2.0 min.", "BoltzTraP2, band interpolation and Boltzmann transport (17 atoms, 7 bands, 450 irreducible k-points): 6 s on 4 vCPUs (AMD EPYC).", "Together these used 32 vCPU-minutes."]}}